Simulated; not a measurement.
{"material": "amorphous TeO₂", "defect": "Ta in place of Te", "method": "These results are calculated by density functional theory, in the hybrid HSE06 unless a key names another functional. The film is modelled by 6 periodic cells, with no surface, which were chosen from 8 for a low energy and a wide gap. First the learned potential PET-MAD-S 1.6 quenched them from the melt at about 50 K/ps, with springs to keep hot anions from pairing. r²SCAN then aged each by keeping whichever of over 100 local disturbances lowered it, and r²SCAN+rVV10 relaxed it to zero stress. Plain r²SCAN then relaxed its atoms once more. Each site is a random Te atom of a cell. The film only relaxes about the defect, and isn't melted or annealed with it, so an impurity that was there during growth may be bonded otherwise. Our plane-wave PAW DFT code relaxed each charge at fixed volume and spin, first in r²SCAN (500 eV) from distorted starts and from the neighbouring charges' structures, and then in HSE06 (450 eV) from the best of those, at Γ. Spin–orbit coupling and zero-point motion are left out. Charged cells have Kumagai and Oba's correction, and vertical levels that of Gake et al., both in our own code, with the film's dielectric constants from perturbation theory in r²SCAN, at Γ in one to three of its cells.", "known_error": "In our tests, mostly on vacancies, H and main-group guests in oxides and nitrides, a site's thermodynamic level in HSE06 moved by 0.05 eV in VASP at the same structures (root mean square), by 0.2 in a cell four times as large, and by 0.2 with 60% more starts, which moved a mean of six sites by 0.1. Most hardly moved, and a few by 1 eV or more. Those starts moved HSE06's vertical levels by 0.4 eV, and formation energies in both HSE06 and r²SCAN by 0.2, apart from two sites in Si₃N₄. Where we compared them, HSE06's gaps of such cells lay from about 1.5 eV under measured ones (SiO₂ and AlN) to about 1 over (Nb₂O₅), so whether a level near an edge is in a real film's gap isn't settled.", "check_against_measurements": "In HSE06, eleven vertical levels in amorphous oxides were 0.9 eV from measured absorption, photoemission and detrapping energies (root mean square), which misses our bar of 0.6, though an absorption also has the attraction that these leave out. The error in a change was 1.2 eV, against 2.1 for predicting none. HSE06's thermodynamic levels in two silicate glasses failed against redox potentials in melts: under 80% of pairs were in order, and changes were worse than predicting none. A melt compensates each charge and these cells don't, and the errors follow the defect's charge, by about 1 eV for each unit.", "definitions": "A level is the Fermi level at which two relaxed charges are equal in energy, whatever barrier lies between them. A vertical level keeps the atoms of its first charge, and has no attraction between electron and hole. Each method's edges are its own highest filled and lowest empty levels of the same cell with nothing added. They can be tail states, and they and the film's own traps can lie on the miscoordinated atoms that a fast quench leaves. U is the level at which a charge gains an electron less that at which it loses one. It is given only at sites where every carrier is on or beside the defect, and the spin on the Ta changes in both steps with no bond between anions made or broken, so its mean needn't be the difference of the mean levels. A carrier counts as spread if under about half of it lies in a sphere of 15 atoms' volume. So small a cell can't hold a shallow, hydrogen-like state. A state with no unpaired electron is spin-restricted. Each method has its own state of each charge, which is the lowest that it found, except that one with a spread carrier has to be 0.7 eV lower to count, and one with a carrier trapped elsewhere 0.5 eV. Charges that weren't tried can be lower, as the film itself can trap further carriers. A bond is any contact within 0.45 Å of the covalent radii's sum that no third atom bridges at over 80°. Formation energies have the Fermi level at the method's own valence edge, and exchange atoms with bcc Ta and trigonal Te. They leave out what the glass itself gained, where undoing the defect shows a gain. If the Ta held all the change, its formal valence would be the charge plus 4. An atom's spin or share is that in its Voronoi cell.", "charges_tried": ["+1", "0", "−1"], "site": "4 of 6", "place_angstrom": [3.86, 4.52, 10.01], "bonds_of_the_Te_that_was_there_in_r2scan": "O at 1.86, O at 1.89, O at 1.91 Å", "the_host_cells_atoms_by_number_of_bonds_in_r2scan": {"O": {"1": 3, "2": 59, "3": 6}, "Te": {"3": 8, "4": 15, "5": 11}}, "structure_before_relaxing_made_from_the_r2scan_host": {"lattice_angstrom": [[12.537, -0.058, 0.458], [-0.056, 11.544, 0.26], [0.458, 0.265, 11.559]], "positions_angstrom": {"O1": [10.78, 6.25, 7.0], "O2": [3.38, 7.62, 10.24], "O3": [12.35, 3.47, 6.59], "O4": [8.45, 5.75, 5.36], "O5": [10.99, 3.39, 11.59], "O6": [0.16, 9.71, 6.45], "O7": [2.92, 10.2, 11.82], "O8": [7.01, 1.0, 10.24], "O9": [11.35, 1.76, 4.79], "O10": [3.28, 4.28, 3.96], "O11": [6.28, 2.68, 6.14], "O12": [9.64, 2.76, 2.69], "O13": [7.9, 2.53, 0.79], "O14": [8.27, 0.73, 6.98], "O15": [9.73, 3.59, 6.33], "O16": [2.31, -0.44, 7.22], "O17": [4.28, 2.74, 9.45], "O18": [11.48, 2.67, 8.94], "O19": [4.43, 6.4, 12.42], "O20": [1.34, 10.95, 2.54], "O21": [1.52, 6.46, 3.62], "O22": [1.85, 5.16, 6.07], "O23": [5.46, 1.57, 0.75], "O24": [4.84, 11.61, 3.21], "O25": [7.72, 4.66, 2.72], "O26": [6.37, 2.29, 3.36], "O27": [4.58, 11.33, 9.63], "O28": [5.67, 8.5, 7.51], "O29": [2.14, 4.3, 10.76], "O30": [10.29, 7.3, 3.62], "O31": [10.35, 7.36, 0.86], "O32": [10.05, 8.6, 7.93], "O33": [11.82, 0.86, 2.49], "O34": [3.6, 8.21, 2.86], "O35": [6.98, 10.05, 10.44], "O36": [2.9, 8.18, 7.57], "O37": [4.67, 8.63, 0.32], "O38": [9.63, 0.25, 1.19], "O39": [6.56, 9.25, 3.88], "O40": [3.01, 2.3, 0.75], "O41": [5.58, 5.67, 7.06], "O42": [5.93, 11.35, 5.8], "O43": [8.91, 8.07, 10.22], "O44": [6.93, 10.94, 1.59], "O45": [7.34, 8.33, 0.96], "O46": [5.19, 3.94, 1.49], "O47": [10.16, 10.73, 6.66], "O48": [1.02, 9.2, 9.26], "O49": [8.82, 2.9, 9.76], "O50": [11.47, 10.47, 4.43], "O51": [7.74, 7.01, 8.02], "O52": [1.34, 2.24, 2.89], "O53": [12.22, 9.39, 1.2], "O54": [3.96, 9.32, 5.34], "O55": [3.1, 5.12, 8.42], "O56": [9.08, 9.53, 2.62], "O57": [1.91, 1.06, 9.57], "O58": [4.04, 6.66, 5.15], "O59": [2.25, 2.69, 7.28], "O60": [9.95, 11.22, 9.35], "O61": [6.67, 5.86, 0.29], "O62": [8.89, 8.91, 5.25], "O63": [5.78, 4.79, 4.5], "O64": [1.53, 4.6, 1.81], "O65": [11.48, 7.15, 9.66], "O66": [12.71, 0.88, 6.87], "O67": [0.73, 7.44, 10.99], "O68": [10.93, 4.95, 2.21], "Te69": [11.04, 2.03, 6.73], "Te70": [0.45, 0.61, 3.63], "Te71": [7.11, 2.78, 10.92], "Te72": [6.55, 11.16, 3.78], "Te73": [8.9, 10.4, 8.1], "Te74": [4.1, 9.6, 7.18], "Te75": [10.44, 2.04, 10.33], "Te76": [5.58, 5.74, 1.83], "Te77": [5.58, 11.17, 11.2], "Te78": [6.41, 1.03, 6.96], "Te79": [9.97, 0.86, 2.95], "Te80": [11.49, 6.75, 2.25], "Te81": [1.1, 4.16, 7.5], "Te82": [0.91, 10.87, 0.69], "Te83": [8.3, 8.12, 3.68], "Te84": [2.99, 7.88, 0.73], "Te85": [4.61, 2.18, 2.3], "Te86": [9.21, 4.03, 1.27], "Te87": [3.28, 1.3, 8.41], "Te88": [4.22, 4.83, 5.76], "Te89": [11.85, 8.58, 10.97], "Te90": [7.32, 3.64, 4.33], "Te91": [8.41, 10.08, 0.89], "Te92": [2.71, 7.94, 4.46], "Te93": [1.26, 2.94, 0.89], "Te94": [0.41, 11.0, 7.84], "Te95": [10.24, 5.22, 5.53], "Te96": [9.75, 6.88, 8.78], "Te97": [1.85, 7.46, 9.15], "Te98": [1.41, 4.57, 3.79], "Te99": [6.65, 7.13, 6.54], "Te100": [11.05, 9.24, 5.81], "Te101": [7.05, 8.03, 10.84], "Ta102": [3.86, 4.52, 10.01]}}, "gap_in_hse06_ev": 3.91, "gap_in_r2scan_ev": 3.1, "levels": [{"charges": "+1/0", "above_valence_edge_in_hse06_ev": 2.54, "below_conduction_edge_in_hse06_ev": 1.37, "above_valence_edge_in_r2scan_ev": 2.03, "notes_on_hse06": ["Here a carrier lies mainly on the film's atoms beyond the defect's first neighbours at charge 0, in a trap that the film has anyway or that the defect made."]}, {"charges": "0/−1", "above_valence_edge_in_hse06_ev": 2.33, "below_conduction_edge_in_hse06_ev": 1.58, "above_valence_edge_in_r2scan_ev": 1.94, "notes_on_hse06": ["Here a carrier lies mainly on the film's atoms beyond the defect's first neighbours at charge 0 and −1, in a trap that the film has anyway or that the defect made."]}, {"charges": "+1/−1", "above_valence_edge_in_hse06_ev": 2.43, "below_conduction_edge_in_hse06_ev": 1.48, "above_valence_edge_in_r2scan_ev": 1.98, "notes_on_hse06": ["Here a carrier lies mainly on the film's atoms beyond the defect's first neighbours at charge −1, in a trap that the film has anyway or that the defect made."]}], "states_in_hse06": [{"charge": "+1", "unpaired_electrons": 0, "lowest_of_the_charges_tried_at_fermi_levels": "below 2.43 eV", "formation_energy_in_r2scan_ev": -7.32, "correction_included_in_hse06_ev": 0.02, "bonds_of_the_added_Ta": "O at 1.85, O at 1.87, O at 1.98, O at 2.04, O at 2.10, O at 2.22 Å", "other_minima": [{"uncorrected_energy_over_this_in_hse06_ev": 0.08, "unpaired_electrons": 0}], "unpaired_electrons_tried_in_either_method": [0], "starts": {"HSE06": 2, "r²SCAN": 12}, "largest_force_ev_per_angstrom": 0.016, "relaxed_positions_of_atoms_that_moved_over_0.15_angstrom": {"O1": [10.72, 6.11, 7.01], "O2": [3.41, 8.29, 10.37], "O3": [12.25, 3.46, 6.75], "O4": [8.52, 5.73, 5.11], "O6": [0.17, 9.8, 6.25], "O7": [3.1, 10.25, 11.99], "O8": [7.34, 0.88, 10.43], "O10": [3.06, 4.26, 4.38], "O11": [6.23, 2.48, 5.98], "O13": [7.96, 2.61, 0.65], "O14": [8.18, 0.57, 7.07], "O16": [2.51, -0.51, 7.0], "O17": [4.18, 3.13, 9.84], "O18": [11.66, 2.41, 9.04], "O19": [4.08, 6.4, 12.08], "O20": [1.07, 10.76, 2.53], "O21": [1.51, 6.64, 4.06], "O22": [1.58, 5.33, 6.46], "O23": [5.4, 1.63, 0.52], "O24": [3.8, 11.94, 2.59], "O25": [7.06, 4.4, 2.51], "O26": [6.18, 1.9, 3.32], "O27": [4.81, 11.98, 9.78], "O28": [5.93, 8.57, 7.57], "O29": [1.93, 4.78, 11.16], "O30": [10.46, 7.2, 3.53], "O31": [10.46, 7.68, 0.89], "O34": [3.29, 8.43, 3.45], "O35": [6.76, 10.0, 10.37], "O36": [3.2, 7.97, 7.66], "O37": [4.58, 8.47, 1.23], "O38": [9.4, 0.28, 1.43], "O39": [6.15, 8.2, 3.61], "O40": [2.81, 2.84, 0.79], "O42": [5.52, 11.32, 6.78], "O43": [8.88, 8.2, 10.08], "O44": [6.74, 10.78, 1.55], "O46": [5.09, 4.15, 0.47], "O48": [1.1, 8.91, 9.05], "O49": [8.98, 2.72, 9.65], "O50": [11.23, 10.55, 4.39], "O51": [7.92, 6.88, 7.89], "O53": [12.38, 10.09, 0.46], "O54": [4.1, 9.34, 5.69], "O55": [3.77, 5.8, 9.43], "O56": [8.92, 9.47, 2.78], "O57": [2.1, 0.99, 9.76], "O58": [4.02, 6.61, 5.34], "O59": [2.07, 3.11, 7.93], "O61": [7.04, 5.89, 0.23], "O62": [8.86, 8.6, 5.22], "O63": [5.55, 4.55, 4.54], "O64": [1.35, 4.77, 2.26], "O67": [0.75, 7.6, 11.25], "O68": [11.16, 5.02, 1.75], "Te71": [7.24, 2.76, 10.77], "Te72": [4.95, 9.39, 2.98], "Te74": [4.37, 9.76, 7.51], "Te75": [10.5, 1.82, 10.33], "Te76": [5.8, 5.51, 1.57], "Te77": [5.77, 11.37, 11.36], "Te78": [6.46, 1.21, 7.34], "Te79": [9.9, 0.9, 3.13], "Te80": [11.7, 6.82, 1.99], "Te81": [0.67, 4.29, 7.77], "Te82": [1.22, 11.19, 0.63], "Te83": [8.6, 7.74, 3.6], "Te84": [2.78, 7.92, 0.72], "Te85": [4.44, 2.07, 2.16], "Te86": [9.42, 3.97, 1.17], "Te87": [3.43, 1.73, 8.79], "Te88": [4.27, 4.81, 5.96], "Te89": [12.06, 8.66, 10.74], "Te90": [6.98, 3.3, 4.24], "Te91": [8.4, 10.09, 1.06], "Te92": [2.66, 7.95, 5.19], "Te93": [1.0, 3.25, 1.18], "Te94": [0.67, 10.98, 7.69], "Te95": [10.21, 5.07, 5.52], "Te97": [2.29, 7.29, 9.16], "Te98": [1.28, 4.8, 4.26], "Ta102": [3.78, 4.73, 10.94]}}, {"charge": "0", "unpaired_electrons": 1, "carriers": "some trapped elsewhere in the film", "formation_energy_in_r2scan_ev": -5.29, "bonds_of_the_added_Ta": "O at 1.82, O at 1.90, O at 1.98, O at 1.99, O at 2.12, O at 2.24 Å", "atoms_with_most_spin": [{"atom": "Te72", "spin": 0.65, "from_the_added_atom_angstrom": 7.1, "bonds": "O at 1.90, O at 2.08, O at 2.30 Å"}, {"atom": "O39", "spin": 0.1, "from_the_added_atom_angstrom": 6.8, "bonds": "Te at 1.90, Te at 2.09 Å"}], "other_minima": [{"uncorrected_energy_over_this_in_hse06_ev": 0.27, "unpaired_electrons": 1}, {"uncorrected_energy_over_this_in_hse06_ev": 0.71, "unpaired_electrons": 1}], "unpaired_electrons_tried_in_either_method": [1], "starts": {"HSE06": 4, "r²SCAN": 15}, "largest_force_ev_per_angstrom": 0.041, "relaxed_positions_of_atoms_that_moved_over_0.15_angstrom": {"O1": [10.57, 6.05, 7.15], "O2": [3.31, 8.28, 10.17], "O3": [12.17, 3.47, 6.72], "O4": [8.38, 5.7, 5.22], "O5": [11.0, 3.24, 11.57], "O6": [0.11, 9.84, 6.18], "O7": [3.23, 10.43, 11.78], "O8": [7.28, 0.68, 10.57], "O10": [3.0, 4.32, 4.36], "O11": [6.25, 2.54, 6.06], "O14": [8.19, 0.59, 7.07], "O15": [9.54, 3.44, 6.38], "O16": [2.44, -0.5, 7.03], "O17": [4.1, 3.11, 9.73], "O18": [11.63, 2.42, 9.04], "O19": [3.74, 6.28, 12.03], "O20": [1.19, 10.77, 2.46], "O21": [1.54, 6.69, 3.91], "O22": [1.48, 5.37, 6.41], "O23": [5.36, 1.62, 0.61], "O24": [3.82, 11.97, 2.73], "O25": [6.88, 4.34, 2.46], "O26": [6.06, 1.89, 3.45], "O27": [4.66, 12.0, 9.85], "O28": [5.84, 8.51, 7.58], "O29": [1.8, 4.57, 11.04], "O30": [10.52, 7.09, 3.51], "O31": [10.49, 7.38, 0.8], "O33": [11.78, 0.96, 2.62], "O34": [3.66, 8.52, 3.3], "O35": [6.32, 9.93, 10.04], "O36": [3.08, 8.04, 7.55], "O37": [4.66, 8.25, 0.59], "O38": [9.64, 0.24, 1.54], "O39": [6.59, 8.47, 3.61], "O40": [2.83, 2.83, 0.76], "O42": [5.52, 11.36, 6.84], "O43": [8.77, 8.32, 10.11], "O44": [7.05, 10.96, 2.28], "O45": [7.07, 8.83, 0.76], "O46": [5.11, 4.3, 0.21], "O47": [9.99, 10.63, 6.57], "O48": [0.94, 8.93, 8.91], "O49": [8.97, 2.53, 9.72], "O50": [11.18, 10.53, 4.31], "O51": [7.85, 6.9, 7.9], "O52": [1.46, 2.12, 2.89], "O53": [12.49, 10.09, 0.42], "O54": [4.15, 9.43, 5.68], "O55": [3.61, 5.76, 9.34], "O56": [9.21, 9.26, 2.47], "O57": [1.95, 1.08, 9.72], "O59": [2.04, 3.12, 7.8], "O60": [10.09, 11.22, 9.25], "O61": [7.0, 6.22, 0.55], "O62": [8.92, 8.63, 5.05], "O63": [5.48, 4.56, 4.57], "O64": [1.31, 4.72, 2.19], "O67": [0.84, 7.57, 11.06], "O68": [11.12, 4.83, 1.86], "Te70": [0.6, 0.52, 3.46], "Te71": [7.21, 2.57, 10.87], "Te72": [5.47, 9.92, 3.13], "Te74": [4.29, 9.71, 7.53], "Te75": [10.54, 1.73, 10.35], "Te76": [5.64, 5.5, 1.59], "Te78": [6.48, 1.22, 7.38], "Te79": [10.02, 0.82, 3.32], "Te80": [11.66, 6.64, 2.03], "Te81": [0.61, 4.31, 7.71], "Te82": [1.28, 11.26, 0.53], "Te83": [8.54, 7.75, 3.46], "Te84": [2.85, 7.92, 0.55], "Te85": [4.42, 2.12, 2.21], "Te86": [9.39, 3.82, 1.25], "Te87": [3.29, 1.76, 8.69], "Te88": [4.19, 4.91, 5.95], "Te89": [12.02, 8.58, 10.76], "Te90": [6.91, 3.32, 4.29], "Te91": [8.4, 10.32, 1.13], "Te92": [2.81, 8.13, 4.88], "Te93": [1.0, 3.19, 1.12], "Te94": [0.58, 10.95, 7.66], "Te95": [10.08, 5.06, 5.62], "Te97": [2.11, 7.33, 9.02], "Te98": [1.24, 4.89, 4.19], "Te100": [10.95, 9.23, 5.68], "Te101": [6.96, 8.14, 10.8], "Ta102": [3.68, 4.72, 10.83]}}, {"charge": "−1", "unpaired_electrons": 0, "carriers": "some trapped elsewhere in the film", "lowest_of_the_charges_tried_at_fermi_levels": "above 2.43 eV", "formation_energy_in_r2scan_ev": -3.35, "correction_included_in_hse06_ev": 0.09, "bonds_of_the_added_Ta": "O at 1.81, O at 1.84, O at 1.91, O at 1.95, O at 2.23 Å", "trapped_pairs": [{"what": "a pair of electrons", "mainly_on": [{"atom": "Te78", "share": 0.55, "from_the_added_atom_angstrom": 4.8, "bonds": "O at 1.93, O at 1.97 Å"}, {"atom": "O11", "share": 0.11, "from_the_added_atom_angstrom": 5.5, "bonds": "Te at 1.93, Te at 2.12 Å"}]}], "other_minima": [{"uncorrected_energy_over_this_in_hse06_ev": 0.13, "unpaired_electrons": 0}], "unpaired_electrons_tried_in_either_method": [0, 2], "starts": {"HSE06": 3, "r²SCAN": 20}, "largest_force_ev_per_angstrom": 0.042, "relaxed_positions_of_atoms_that_moved_over_0.15_angstrom": {"O1": [10.73, 6.33, 6.85], "O2": [3.41, 8.15, 10.24], "O5": [11.12, 3.38, 11.68], "O6": [-0.07, 9.79, 6.62], "O7": [3.07, 10.06, 12.14], "O11": [6.15, 2.89, 6.0], "O14": [8.17, 1.02, 7.15], "O17": [4.26, 2.87, 9.66], "O18": [11.6, 2.82, 8.96], "O19": [4.3, 5.63, 11.78], "O20": [1.34, 10.82, 2.8], "O21": [1.34, 6.38, 3.71], "O23": [5.41, 1.47, 0.64], "O25": [7.89, 4.57, 2.75], "O27": [4.61, 11.63, 9.98], "O28": [5.74, 8.59, 7.36], "O29": [1.66, 4.27, 10.83], "O32": [9.86, 8.66, 7.88], "O34": [3.15, 8.24, 2.86], "O36": [3.1, 8.26, 7.52], "O37": [4.67, 7.89, 0.71], "O38": [9.79, 0.16, 1.11], "O39": [6.49, 9.15, 3.72], "O40": [2.86, 2.7, 0.69], "O41": [5.52, 5.74, 6.92], "O42": [5.75, 10.95, 5.86], "O44": [7.11, 11.01, 1.25], "O46": [5.46, 3.74, 1.48], "O47": [9.9, 10.86, 6.63], "O49": [9.0, 2.92, 9.86], "O50": [11.42, 10.56, 4.6], "O53": [12.35, 9.39, 1.29], "O54": [3.83, 9.31, 5.23], "O55": [3.35, 5.55, 9.14], "O57": [2.01, 0.97, 9.83], "O58": [3.99, 6.64, 4.98], "O59": [2.2, 2.92, 7.7], "O60": [9.81, 11.39, 9.34], "O62": [8.74, 8.89, 5.19], "O63": [5.81, 4.82, 4.32], "O64": [1.19, 4.57, 1.91], "Te70": [0.39, 0.57, 3.79], "Te71": [7.3, 2.8, 10.89], "Te72": [6.46, 11.0, 4.15], "Te73": [8.64, 10.79, 8.09], "Te74": [4.28, 9.79, 6.97], "Te75": [10.66, 2.1, 10.38], "Te76": [5.24, 5.6, 1.51], "Te77": [5.86, 11.28, 11.42], "Te78": [6.57, 2.05, 7.68], "Te81": [1.0, 4.28, 7.54], "Te82": [1.02, 10.81, 0.95], "Te84": [2.82, 7.88, 0.7], "Te85": [4.79, 2.04, 2.33], "Te87": [3.43, 1.31, 8.75], "Te88": [4.28, 4.85, 5.6], "Te89": [11.98, 8.51, 10.86], "Te91": [8.57, 10.0, 0.78], "Te92": [2.55, 7.88, 4.55], "Te93": [1.04, 2.88, 1.02], "Te97": [2.14, 7.54, 9.0], "Te100": [10.87, 9.32, 5.99], "Ta102": [3.47, 4.38, 10.52]}}]}